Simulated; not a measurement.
{"formula": "Cd3(BO3)2", "space_group": "Pnnm", "property": "surface energy and band edges", "of": {"face": "(0 0 1)", "termination": "Cd, with 2 O at 0.52 Å beneath it as cut"}, "method": {"name": "r²SCAN on a slab, with HSE06 for the band edges that are marked so", "program": "dft", "known_error": "In our tests on ten faces, ionisation energies were on average 0.4 eV off in HSE06 and 0.8 in r²SCAN, and up to 1.1 and 1.7 too low (MgO), and seven faces' affinities 0.3 and 0.4 eV off on average, and up to 0.9 and 1.2; the surface energy is untested."}, "notes": ["The cut breaks 13.9 Cd–O (2.26 Å) bonds per nm², for the two new faces together.", "The slab is bare and stoichiometric. A learned potential (PET-OMat) chose its cut and starting positions, from which r²SCAN relaxed it, with its middle held. A reconstruction may have been missed.", "The remaining notes are on the crystal's structure and ground state.", "The gap of an oxide of Zn, Cd, In or tetravalent Sn in r²SCAN is often half the real one."], "structure": {"cell": {"a": 4.789, "b": 5.994, "c": 9.033}, "sites": [["Cd", "2a", 0, 0, 0], ["Cd", "4f", 0, 0.5, 0.1886], ["B", "4g", 0.4655, 0.2594, 0], ["O", "4g", 0.2576, 0.6803, 0], ["O", "8h", 0.1793, 0.7179, 0.3692]], "relaxed_in": "r²SCAN", "starting_structure": "a measured one from the Crystallography Open Database", "slab": {"atoms": 66, "thickness_A": 27.1, "surface_cell": {"a": 4.79, "b": 5.99, "gamma": 90.0}}}, "values": {"surface_energy_J_per_m2": 0.95, "ionisation_energy_eV": 5.24, "electron_affinity_eV": 3.13, "ionisation_energy_hse06_eV": 5.93, "electron_affinity_hse06_eV": 2.7, "gap_at_face_eV": 2.11, "tensile_surface_stress_averaged_over_directions_N_per_m": -0.4, "outer_atoms_move_out_from_slab_middle_A": {"Cd": -0.27}}, "ground_state": {"method": "r²SCAN", "program": "dft", "energy_above_hull_meV_per_atom": 0, "magnetic_order": "none"}, "run_times": {"this_property": ["The learned potential PET-OMat, first guess at the structure, which DFT may not use (22 atoms): 13 s on 4 vCPUs (AMD EPYC).", "The learned potential PET-OMat, screening and relaxations of candidate slabs, 3 runs (at most 128 atoms): from 86 s (1 face) to 10 min (13 faces) on 16 vCPUs (AMD EPYC), summing to 17 min.", "r²SCAN relaxation in a fixed cell, 6 runs (cell with vacuum): from 20 s (44 atoms, 12 k-points, 6 steps) to 58 s (110 atoms, 8 k-points, 5 steps) on 16 vCPUs (AMD EPYC), summing to 3.5 min.", "r²SCAN single point, 7 runs (cell with vacuum): from 12 s (44 atoms, 20 k-points) to 55 s (110 atoms, 10 k-points) on 16 vCPUs, summing to 3.3 min.", "r²SCAN single point, 5 runs: from 15 s (22 atoms, 50 k-points) to 81 s (44 atoms, 8 k-points, cell with vacuum) on 4 vCPUs (Intel Xeon), summing to 3.3 min.", "r²SCAN single point with band energies, 3 runs (cell with vacuum): from 47 s (66 atoms, 20 k-points, bands at 28 k-points) to 78 s (110 atoms, 10 k-points, bands at 18 k-points) on 16 vCPUs (AMD EPYC), summing to 3.2 min.", "r²SCAN single point with band energies, 2 runs (22 atoms, bands at 1 k-point): 10 s (32 k-points) and 15 s (54 k-points) on 4 vCPUs.", "HSE06 single point, 4 runs: from 21 s (22 atoms, 54 k-points) to 99 s (44 atoms, 8 k-points, cell with vacuum) on 16 vCPUs, summing to 4.6 min.", "Together these used 8.7 vCPU-hours.", "These runs were for 3 cuts of its faces together."]}}